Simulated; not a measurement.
{"formula": "Li4WO5", "space_group": "P-1", "property": "electronic permittivity and Born charges", "method": {"name": "HSE06 perturbation theory, with the ions held, on the structure from r²SCAN", "program": "dft", "known_error": "In our tests of HSE06 on 19 crystals without moments, the electronic permittivity was typically 2% from the measured one, and at worst 35% too low."}, "notes": ["The indices and the reflectance, at normal incidence, hold well below the gap and above the vibrations, and the polarisability is by Clausius and Mossotti's relation. A single permittivity is a mean over directions, and the single index and the reflectance follow from the mean electronic permittivity. The principal indices are listed lowest first, and the birefringence is their spread.", "Tensors have x along a and y in the plane of a and b, and a Born tensor is that of the atom at its site's listed position, with a row for each direction of the field. An element's sites are numbered in the structure's order.", "The structure's stability wasn't tested in HSE06.", "The values leave out spin–orbit coupling.", "The remaining notes are on the crystal's structure and ground state.", "In a wide-gap oxide of Ti, V, Nb, Ta, Mo or W, the gap in r²SCAN is typically 0 to 15% below the measured edge of absorption, by our tests."], "caution": "The crystal's structure or ground state is in some doubt; see the notes after the results.", "values": {"electronic_permittivity": 3.57, "refractive_index": 1.89, "principal_refractive_indices": [1.833, 1.916, 1.92], "birefringence": 0.087, "reflectance_below_the_gap": 0.095, "electronic_polarisability_Å3_per_formula_unit": 9.75, "electronic_permittivity_tensor": [[3.62, 0.12, -0.02], [0.12, 3.43, 0.07], [-0.02, 0.07, 3.66]], "born_charges_e": [{"site": "Li1", "mean": 0.99, "tensor": [[1.54, -0.26, 0.09], [-0.02, 0.56, 0.12], [0.05, 0.14, 0.87]]}, {"site": "Li2", "mean": 1.21, "tensor": [[0.78, -0.1, -0.36], [-0.08, 1.48, -0.13], [-0.37, -0.17, 1.39]]}, {"site": "Li3", "mean": 1.29, "tensor": [[1.2, 0.04, 0.16], [0.07, 1.53, -0.09], [0.24, -0.2, 1.14]]}, {"site": "Li4", "mean": 1.03, "tensor": [[1.29, 0.01, -0.02], [-0.02, 0.55, 0.24], [0, 0.21, 1.26]]}, {"site": "Li5", "mean": 1.16, "tensor": [[1.06, 0.14, -0.01], [-0.03, 1.54, -0.23], [-0.07, -0.11, 0.88]]}, {"site": "W", "mean": 5.92, "tensor": [[6.07, 0.49, -0.09], [0.5, 5.32, 0.3], [-0.11, 0.34, 6.38]]}, {"site": "O1", "mean": -2.11, "tensor": [[-2.87, -1.02, 0.25], [-0.86, -1.96, 0.21], [0.25, 0.12, -1.52]]}, {"site": "O2", "mean": -2.07, "tensor": [[-1.8, 0.33, -0.72], [0.22, -1.58, 0.49], [-0.86, 0.7, -2.81]]}, {"site": "O3", "mean": -2.12, "tensor": [[-2.75, -0.92, 0.27], [-0.86, -2.04, 0.1], [0.28, 0.16, -1.57]]}, {"site": "O4", "mean": -2.23, "tensor": [[-1.65, 0.42, -0.2], [0.35, -1.97, -0.33], [-0.14, -0.4, -3.07]]}, {"site": "O5", "mean": -1.98, "tensor": [[-1.7, 0.7, 0.5], [0.67, -2.4, -0.7], [0.57, -0.8, -1.82]]}]}, "structure": {"cell": {"a": 5.059, "b": 5.094, "c": 7.703, "alpha": 108.5, "beta": 101.8, "gamma": 101.29}, "sites": [["Li", "1a", 0, 0, 0], ["Li", "1f", 0.5, 0, 0.5], ["Li", "2i", 0.0703, 0.1929, 0.6977], ["Li", "2i", 0.1945, 0.3846, 0.3893], ["Li", "2i", 0.2788, 0.5965, 0.0982], ["W", "2i", 0.3917, 0.7795, 0.7821], ["O", "2i", 0.0737, 0.6094, 0.8451], ["O", "2i", 0.1663, 0.8118, 0.5722], ["O", "2i", 0.2779, 0.0107, 0.249], ["O", "2i", 0.3684, 0.1752, 0.9583], ["O", "2i", 0.4494, 0.4313, 0.664]], "relaxed_in": "r²SCAN", "starting_structure": "a calculated one from the Open Quantum Materials Database"}, "ground_state": {"method": "r²SCAN", "program": "dft", "energy_above_hull_meV_per_atom": 0, "magnetic_order": "none"}, "notes_on_the_results": {"notes": ["The remaining notes are on the crystal's structure and ground state.", "Learned potentials relaxed some other structures of this formula and put them higher, and DFT didn't calculate them, so one may still be lower."]}, "run_times": {"this_property": ["HSE06 single point (20 atoms, 18 k-points): 13 s on 16 vCPUs (Intel Xeon).", "HSE06 DFPT permittivity and Born charges with their ground state (20 atoms, 18 k-points, further k-points of its own for the field's response): 57 s on 16 vCPUs (AMD EPYC).", "Together these used 19 vCPU-minutes."]}}